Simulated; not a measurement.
{"formula": "Li4GdTcO6", "space_group": "C2", "property": "relaxed structure and formation energy", "method": {"name": "r²SCAN", "program": "dft", "known_error": "On oxides and halides in our tests, it missed measured formation enthalpies by 0.07 eV per atom and volumes by 1% on average. Its competing phases and elements may have used any of our builds. Put on one zero, their energies agreed within 0.13 meV per atom in nine of ten, but about one magnetic run in fifty ended in another state."}, "notes": ["The hull is built from a list of measured and predicted phases of these elements, in the same method. Most of those were relaxed by a learned potential and then loosely by DFT, which in a few left the potential's cell as it was.", "In our tests the cohesive energies of 22 transition metals missed by 0.4 eV per atom on average, and a compound carries its elements' errors in proportion.", "The density takes Tc's mass number as 98.", "A label such as Li1 counts that element's sites, in the structure's order.", "The formation energy is relative to bcc Li, ferromagnetic hcp Gd, hcp Tc and O₂ molecules.", "Our list of phases has no other structure of this formula, so none was compared.", "Technetium has no stable isotope, so this crystal is radioactive.", "Its gap is called direct or indirect in the zone of the magnetic cell, which is twice as large as the crystal's primitive cell and folds its bands.", "r²SCAN can choose the wrong magnetic order, or give one to a crystal that really has none."], "caution": "Some of these results are doubtful; see the notes after them.", "values": {"formation_energy_eV_per_atom": -2.298, "energy_above_hull_meV_per_atom": 71, "cohesive_energy_eV_per_atom": 5.1, "band_gap_eV": 0.54, "gap_is_direct": false, "least_direct_gap_eV": 0.57, "density_g_per_cm3": 4.94, "volume_Å3_per_atom": 10.61, "magnetic_order": "antiferromagnetic", "kind_of_order_is_decided_in_this_method": false, "net_moment_μB_per_formula_unit": 0.0, "dimensions_of_bonding": 3, "is_polar": true, "nearest_neighbours_Å": {"Tc–O": 1.93, "Li–O": 1.97, "Gd–O": 2.27}, "neighbours": {"Li1": "6 O (2 at 2.05, 2 at 2.19 and 2 at 2.42 Å) [LiO₆ octahedron, uneven bonds, angles 76 to 116°]", "Li2": "6 O (2 at 1.98, 2 at 2.04 and 2 at 2.79 Å) and 1 Li at 2.50 Å [LiO₆ octahedron, uneven bonds, angles 77 to 100°]", "Li3": "4 O (2 at 1.97 and 2 at 2.07 Å) [LiO₄, with angles of 88, 98, 105 and 170°]", "Li4": "6 O (2 at 2.09, 2 at 2.16 and 2 at 2.47 Å) [LiO₆ octahedron, uneven bonds, angles 68 to 99°]", "Gd": "6 O (2 at 2.27 and 4 at 2.28 Å) [GdO₆ octahedron, angles 74 to 100°]", "Tc": "6 O (2 at 1.93, 2 at 1.97 and 2 at 2.03 Å) [TcO₆ octahedron]", "O1": "1 Tc at 1.93 Å, 3 Li (1 at 1.98, 1 at 2.42 and 1 at 2.47 Å) and 1 Gd at 2.27 Å", "O2": "4 Li at 1.97 to 2.19 Å, 1 Tc at 2.03 Å and 1 Gd at 2.28 Å", "O3": "1 Tc at 1.97 Å, 4 Li (3 at 2.05 to 2.16 and 1 at 2.79 Å) and 1 Gd at 2.28 Å"}, "shortest_distances_of_other_pairs_Å": {"Li–Tc": 2.86, "Li–Gd": 3.09, "Gd–Tc": 3.12}, "lowest_mixture_of_other_formulas": [{"formula": "Li3TcO4", "space_group": "Pmmn", "share_of_atoms": 0.667, "formation_energy_eV_per_atom": -2.018, "structure_is_from": "OQMD"}, {"formula": "LiGdO2", "space_group": "Pnma", "share_of_atoms": 0.333, "formation_energy_eV_per_atom": -3.07, "structure_is_from": "the Materials Project"}], "energy_above_that_mixture_meV_per_atom": 71}, "structure": {"cell": {"a": 5.31, "b": 9.728, "c": 5.158, "beta": 107.11}, "sites": [["Li", "2a", 0, 0, 0], ["Li", "2a", 0, 0.3367, 0], ["Li", "2a", 0, 0.5941, 0], ["Li", "2b", 0, 0.1159, 0.5], ["Gd", "2b", 0, 0.7986, 0.5], ["Tc", "2b", 0, 0.4666, 0.5], ["O", "4c", 0.2055, 0.327, 0.7367], ["O", "4c", 0.2437, 0.471, 0.2607], ["O", "4c", 0.2157, 0.6121, 0.7261]], "relaxed_in": "r²SCAN", "before_relaxation": {"source": "a calculated one from the Open Quantum Materials Database", "space_group": "C2", "cell": {"a": 5.36, "b": 9.356, "c": 5.185, "beta": 109.33}, "sites": [["Li", "2a", 0, 0, 0], ["Li", "2a", 0, 0.3089, 0], ["Li", "2a", 0, 0.6232, 0], ["Li", "2b", 0, 0.1482, 0.5], ["Gd", "2b", 0, 0.8121, 0.5], ["Tc", "2b", 0, 0.4813, 0.5], ["O", "4c", 0.2204, 0.3309, 0.7418], ["O", "4c", 0.2269, 0.4872, 0.2685], ["O", "4c", 0.2373, 0.6316, 0.7458]]}}, "notes_on_the_results": {"notes": ["DFT reaches this structure both by itself and after a learned potential has taken the relaxation's first steps. No distortion of lower symmetry was looked for, except any that an order of spins or orbitals brings, so the crystal may be unstable against one.", "Through its 4 to 6 O, each Li shares edges with 3 to 7 Li, 0 to 3 Gd and 2 to 3 Tc, and corners with 2 to 8 Li (Li–O–Li 93 to 175°), 0 to 4 Gd and 0 to 2 Tc. Through its 6 O, Gd shares edges with 7 Li and 3 Tc, and corners with 8 Li. Through its 6 O, Tc shares edges with 9 Li and 3 Gd, and corners with 4 Li.", "The magnetic order is undecided, since the lowest states are too close to rank with confidence.", "The gap depends on the order: in r²SCAN and on the same k-points, another state, with a net moment of 5.0 μB per formula unit, has a gap that is 0.21 eV narrower.", "Without a U, the gap in r²SCAN of a compound with moments on an open d shell can be several times too narrow."]}, "run_times": {"relaxation_and_ground_state": ["The learned potential PET-OMat, first guess at the structure, which DFT may not use (12 atoms): 8 s on 4 vCPUs (AMD EPYC).", "r²SCAN single point, 7 runs (12 atoms, spin-polarised): from 10 s (80 k-points) to 13 s (160 k-points, light settings) on 4 vCPUs (AMD EPYC), summing to 80 s.", "r²SCAN single point, 15 runs (spin-polarised): from 6 s (24 atoms, 80 k-points, light settings) to 11 s (24 atoms, 144 k-points) on 16 vCPUs (AMD EPYC), summing to 1.9 min.", "r²SCAN relaxation, 5 runs (spin-polarised): from 9 s (12 atoms, 135 k-points, 7 steps) to 40 s (12 atoms, 288 k-points, 14 steps) on 16 vCPUs (AMD EPYC), summing to 94 s.", "r²SCAN single point with band energies, 2 runs (24 atoms, 144 k-points, spin-polarised): 14 s (bands at 20 k-points) and 27 s (bands at 161 k-points) on 16 vCPUs (AMD EPYC).", "Together these used 73 vCPU-minutes."]}}